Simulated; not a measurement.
{"formula": "MnSnGeO5", "space_group": "C2/c", "property": "infrared spectrum", "method": {"name": "r²SCAN+U (U = 1.7 eV on Mn), from the harmonic vibrations at Γ and the Born charges, with those charges from Berry phases, and with the electronic permittivity in HSE06", "program": "dft", "known_error": "In our tests of r²SCAN on 200 measured infrared and Raman lines of 41 crystals, half of the frequencies were within 1.6% and nine in ten within 7%, soft ones worst, but no intensity was compared with a measurement; none of those tests was on a magnet."}, "notes": ["By symmetry, the optical modes are 9Ag + 12Bg, seen in Raman spectra alone; and 11Au + 13Bu, seen in infrared spectra alone.", "Only a few kinds of bond are examined in naming a mode's motion, so it may also stretch others.", "The lines are at their harmonic, transverse frequencies, and a negative one is imaginary. Stability away from Γ wasn't calculated. Intensities are areas, averaged over directions and for a mole of the formula as it's written. A relative one has the largest as 100, and is null where symmetry forbids the line. Brackets give the direction of the field that is absorbed. Only the main shares of the kinetic energy are given.", "The values leave out spin–orbit coupling.", "The remaining notes are on the crystal's structure and ground state.", "In our tests on oxides of divalent Mn or Ni, the gap in r²SCAN with a U was mostly too narrow, by up to 1.8 eV.", "r²SCAN+U can choose the wrong magnetic order, or give one to a crystal that really has none."], "caution": "Some of these results are doubtful; see the notes after them.", "values": {"infrared_active_lines": 24, "strongest_line_cm-1": null, "as_calculated_for_the_unstable_structure": {"strongest_line_cm-1": 757, "its_intensity_km_per_mol": 655, "total_intensity_km_per_mol": 5124, "highest_polar_longitudinal_frequency_cm-1": 852, "lines": [{"frequency_cm-1": -86, "symmetry": "Bg", "relative_intensity": null, "raman_active": true, "kinetic_energy": "O 73%, Mn 23%", "motion": "turns GeO₄ groups"}, {"frequency_cm-1": 24, "symmetry": "Bg", "relative_intensity": null, "raman_active": true, "kinetic_energy": "Mn 68%, O 26%"}, {"frequency_cm-1": 44, "symmetry": "Bu (⊥ b)", "relative_intensity": 23, "raman_active": false, "kinetic_energy": "Mn 77%"}, {"frequency_cm-1": 92, "symmetry": "Bu (⊥ b)", "relative_intensity": 0, "raman_active": false, "kinetic_energy": "O 43%, Sn 35%, Mn 18%"}, {"frequency_cm-1": 92, "symmetry": "Au (∥ b)", "relative_intensity": 6, "raman_active": false, "kinetic_energy": "O 52%, Sn 33%"}, {"frequency_cm-1": 115, "symmetry": "Ag", "relative_intensity": null, "raman_active": true, "kinetic_energy": "O 56%, Ge 27%, Mn 18%", "motion": "shifts GeO₄ groups"}, {"frequency_cm-1": 142, "symmetry": "Bu (⊥ b)", "relative_intensity": 19, "raman_active": false, "kinetic_energy": "Mn 38%, Sn 27%, O 23%"}, {"frequency_cm-1": 144, "symmetry": "Bg", "relative_intensity": null, "raman_active": true, "kinetic_energy": "O 37%, Ge 31%, Mn 31%"}, {"frequency_cm-1": 153, "symmetry": "Bg", "relative_intensity": null, "raman_active": true, "kinetic_energy": "Mn 68%, O 19%"}, {"frequency_cm-1": 174, "symmetry": "Bu (⊥ b)", "relative_intensity": 8, "raman_active": false, "kinetic_energy": "O 43%, Sn 22%, Ge 21%"}, {"frequency_cm-1": 194, "symmetry": "Bg", "relative_intensity": null, "raman_active": true, "kinetic_energy": "Ge 70%, O 26%", "motion": "shifts GeO₄ groups"}, {"frequency_cm-1": 197, "symmetry": "Bu (⊥ b)", "relative_intensity": 28, "raman_active": false, "kinetic_energy": "Sn 43%, O 41%"}, {"frequency_cm-1": 207, "symmetry": "Au (∥ b)", "relative_intensity": 4, "raman_active": false, "kinetic_energy": "Sn 46%, O 32%, Mn 19%"}, {"frequency_cm-1": 212, "symmetry": "Au (∥ b)", "relative_intensity": 33, "raman_active": false, "kinetic_energy": "Sn 53%, O 33%"}, {"frequency_cm-1": 218, "symmetry": "Ag", "relative_intensity": null, "raman_active": true, "kinetic_energy": "Mn 73%, O 22%", "motion": "stretches Mn–O"}, {"frequency_cm-1": 239, "symmetry": "Bu (⊥ b)", "relative_intensity": 1, "raman_active": false, "kinetic_energy": "Ge 34%, O 34%, Sn 31%"}, {"frequency_cm-1": 242, "symmetry": "Ag", "relative_intensity": null, "raman_active": true, "kinetic_energy": "O 70%, Ge 28%"}, {"frequency_cm-1": 273, "symmetry": "Bu (⊥ b)", "relative_intensity": 88, "raman_active": false, "kinetic_energy": "O 63%, Ge 18%, Sn 17%", "motion": "bends GeO₄ groups"}, {"frequency_cm-1": 274, "symmetry": "Bg", "relative_intensity": null, "raman_active": true, "kinetic_energy": "O 87%"}, {"frequency_cm-1": 275, "symmetry": "Au (∥ b)", "relative_intensity": 0, "raman_active": false, "kinetic_energy": "Sn 39%, Ge 32%, O 26%"}, {"frequency_cm-1": 281, "symmetry": "Au (∥ b)", "relative_intensity": 5, "raman_active": false, "kinetic_energy": "Sn 45%, Mn 29%, O 23%"}, {"frequency_cm-1": 287, "symmetry": "Bu (⊥ b)", "relative_intensity": 7, "raman_active": false, "kinetic_energy": "O 80%, Sn 15%"}, {"frequency_cm-1": 309, "symmetry": "Bg", "relative_intensity": null, "raman_active": true, "kinetic_energy": "O 86%", "motion": "turns GeO₄ groups"}, {"frequency_cm-1": 314, "symmetry": "Ag", "relative_intensity": null, "raman_active": true, "kinetic_energy": "O 91%", "motion": "bends GeO₄ groups"}, {"frequency_cm-1": 368, "symmetry": "Au (∥ b)", "relative_intensity": 24, "raman_active": false, "kinetic_energy": "O 88%", "motion": "bends GeO₄ groups"}, {"frequency_cm-1": 406, "symmetry": "Bu (⊥ b)", "relative_intensity": 32, "raman_active": false, "kinetic_energy": "O 72%", "motion": "stretches Sn–O"}, {"frequency_cm-1": 414, "symmetry": "Ag", "relative_intensity": null, "raman_active": true, "kinetic_energy": "O 96%", "motion": "bends GeO₄ groups"}, {"frequency_cm-1": 417, "symmetry": "Au (∥ b)", "relative_intensity": 85, "raman_active": false, "kinetic_energy": "O 72%, Sn 22%", "motion": "stretches Sn–O"}, {"frequency_cm-1": 434, "symmetry": "Bg", "relative_intensity": null, "raman_active": true, "kinetic_energy": "O 82%, Ge 16%", "motion": "bends GeO₄ groups"}, {"frequency_cm-1": 443, "symmetry": "Au (∥ b)", "relative_intensity": 4, "raman_active": false, "kinetic_energy": "O 73%", "motion": "bends GeO₄ groups"}, {"frequency_cm-1": 448, "symmetry": "Ag", "relative_intensity": null, "raman_active": true, "kinetic_energy": "O 84%, Ge 15%", "motion": "bends GeO₄ groups"}, {"frequency_cm-1": 475, "symmetry": "Bu (⊥ b)", "relative_intensity": 55, "raman_active": false, "kinetic_energy": "O 72%, Ge 16%", "motion": "bends GeO₄ groups"}, {"frequency_cm-1": 480, "symmetry": "Bg", "relative_intensity": null, "raman_active": true, "kinetic_energy": "O 90%", "motion": "bends GeO₄ groups"}, {"frequency_cm-1": 531, "symmetry": "Ag", "relative_intensity": null, "raman_active": true, "kinetic_energy": "O 96%", "motion": "stretches Mn–O"}, {"frequency_cm-1": 543, "symmetry": "Au (∥ b)", "relative_intensity": 24, "raman_active": false, "kinetic_energy": "O 93%", "motion": "stretches Mn–O"}, {"frequency_cm-1": 632, "symmetry": "Bg", "relative_intensity": null, "raman_active": true, "kinetic_energy": "O 96%", "motion": "stretches Sn–O"}, {"frequency_cm-1": 675, "symmetry": "Bu (⊥ b)", "relative_intensity": 96, "raman_active": false, "kinetic_energy": "O 92%", "motion": "stretches Sn–O"}, {"frequency_cm-1": 720, "symmetry": "Bg", "relative_intensity": null, "raman_active": true, "kinetic_energy": "O 87%", "motion": "stretches Ge–O antisymmetrically"}, {"frequency_cm-1": 730, "symmetry": "Bu (⊥ b)", "relative_intensity": 83, "raman_active": false, "kinetic_energy": "O 87%", "motion": "stretches Ge–O antisymmetrically"}, {"frequency_cm-1": 752, "symmetry": "Ag", "relative_intensity": null, "raman_active": true, "kinetic_energy": "O 85%", "motion": "stretches Ge–O antisymmetrically"}, {"frequency_cm-1": 757, "symmetry": "Au (∥ b)", "relative_intensity": 100, "raman_active": false, "kinetic_energy": "O 86%", "motion": "stretches Ge–O antisymmetrically"}, {"frequency_cm-1": 791, "symmetry": "Bu (⊥ b)", "relative_intensity": 53, "raman_active": false, "kinetic_energy": "O 89%", "motion": "stretches Ge–O antisymmetrically"}, {"frequency_cm-1": 835, "symmetry": "Bg", "relative_intensity": null, "raman_active": true, "kinetic_energy": "O 90%", "motion": "stretches Ge–O antisymmetrically"}, {"frequency_cm-1": 835, "symmetry": "Ag", "relative_intensity": null, "raman_active": true, "kinetic_energy": "O 99%", "motion": "stretches Ge–O symmetrically"}, {"frequency_cm-1": 836, "symmetry": "Au (∥ b)", "relative_intensity": 3, "raman_active": false, "kinetic_energy": "O 97%", "motion": "stretches Ge–O symmetrically"}]}}, "structure": {"cell": {"a": 6.681, "b": 8.808, "c": 7.299, "beta": 113.77}, "sites": [["Mn", "4e", 0, 0.3312, 0.25], ["Sn", "4a", 0, 0, 0], ["Ge", "4e", 0, 0.6767, 0.25], ["O", "4e", 0, 0.0967, 0.25], ["O", "8f", 0.126, 0.2077, 0.6322], ["O", "8f", 0.1737, 0.4527, 0.9232]], "relaxed_in": "r²SCAN+U (U = 1.7 eV on Mn)", "starting_structure": "a calculated one from the Alexandria database"}, "ground_state": {"method": "r²SCAN+U", "program": "dft", "energy_above_hull_meV_per_atom": 44, "magnetic_order": "antiferromagnetic"}, "notes_on_the_results": {"notes": ["Those differ slightly, which adds to the error of any difference between the runs, and can by itself fail a check.", "The field's k-mesh was a little too coarse. So HSE06's response is corrected by half of the change that PBEsol+U shows from that mesh to a converged one, since HSE06's electronic permittivity changed by about that share in our tests. Uncorrected, the mean electronic permittivity is 3.55. In our tests HSE06's electronic permittivity was 5% below the measured one in MnO, and 7 to 25% below PBEsol+U's in four oxides.", "The second strongest line, at 675 cm⁻¹, is 96% as strong as the strongest, so a small error could make them change places. No line or strength counts as a value, since the structure is unstable.", "The Born charges, as means over directions and each element's atoms, are 2.52 for Mn, 4.18 for Sn, 3.29 for Ge and −2.00 for O. A line's dipole needn't follow from the mean Born charges, since their principal values run from −2.76 to −1.38 for O.", "An imaginary frequency means that in r²SCAN+U the crystal would distort along that vibration. Moving the atoms along the vibration at 86i cm⁻¹ would lower the space group to P-1."]}, "run_times": {"this_property": ["r²SCAN+U finite-difference Γ-point phonons with their ground state (16 atoms, 84 k-points, spin-polarised): 12 min on 16 vCPUs (Intel Xeon).", "r²SCAN+U single point with Berry-phase polarisation, 28 runs (16 atoms, 144 k-points, spin-polarised): 20 to 94 s each on 16 vCPUs (Intel Xeon), summing to 20 min.", "HSE06 single point (16 atoms, 24 k-points, spin-polarised): 66 s on 16 vCPUs (Intel Xeon).", "HSE06 DFPT permittivity and Born charges with their ground state (16 atoms, 24 k-points, spin-polarised): 34 min on 16 vCPUs (Intel Xeon).", "PBEsol+U single point (16 atoms, 48 k-points, spin-polarised): 16 s on 4 vCPUs (AMD EPYC).", "PBEsol+U single point (16 atoms, 245 k-points, spin-polarised): 23 s on 16 vCPUs (Intel Xeon).", "PBEsol+U single point with band energies, 3 runs (16 atoms, 245 k-points, spin-polarised): from 28 s (bands at 17 k-points) to 41 s (bands at 108 k-points) on 16 vCPUs (Intel Xeon), summing to 1.7 min.", "PBEsol+U DFPT permittivity and Born charges with their ground state (16 atoms, 24 k-points, spin-polarised): 88 s on 16 vCPUs (Intel Xeon).", "PBEsol+U DFPT permittivity and Born charges with their ground state (16 atoms, 84 k-points, further k-points of its own for the field's response, spin-polarised): 1.7 min on 16 vCPUs (Intel Xeon).", "Together these used 19 vCPU-hours."]}}